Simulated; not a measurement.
{"formula": "Cu2BeSnSe4", "space_group": "I-4", "property": "surface energy and band edges", "of": {"face": "(1 0 2)", "terminations": ["2 Se, with Cu2BeSnSe at 0.09 Å beneath it as cut", "Se, with Cu2BeSnSe at 0.20 Å beneath it as cut"]}, "method": {"name": "r²SCAN on a slab, with HSE06 for the band edges that are marked so", "program": "dft", "known_error": "In our tests on ten faces, ionisation energies were on average 0.4 eV off in HSE06 and 0.8 in r²SCAN, and up to 1.1 and 1.7 too low (MgO), and seven faces' affinities 0.3 and 0.4 eV off on average, and up to 0.9 and 1.2; the surface energy is untested."}, "notes": ["The band edges given are the crystal's own.", "The surface stress is rough: in our test on one face of a metal, it went from 0.8 to 1.9 N/m with the mesh and the thickness.", "The cut breaks 4.6 Cu–Se (2.41 to 2.42 Å), 2.3 Be–Se (2.25 Å) and 2.3 Sn–Se (2.57 Å) bonds per nm², for the two new faces together.", "The slab's two sides differ, so its energy and stress are their means, and any pair of numbers is in the order of the terminations.", "The slab is bare and stoichiometric. A learned potential (PET-OMat) chose its cut and starting positions, from which r²SCAN relaxed it, with its middle held. A reconstruction may have been missed.", "The values leave out spin–orbit coupling.", "The remaining notes are on the crystal's structure and ground state.", "r²SCAN puts Cu's and Ag's filled d levels too high, so such a compound's gap is typically 0.6 to 1.1 eV too narrow, and can close."], "caution": "Some of these results are doubtful; see the notes after them.", "structure": {"cell": {"a": 5.593, "c": 11.016}, "sites": [["Cu", "2a", 0, 0, 0], ["Cu", "2c", 0, 0.5, 0.25], ["Be", "2b", 0, 0, 0.5], ["Sn", "2d", 0, 0.5, 0.75], ["Se", "8g", 0.224, 0.2507, 0.3871]], "relaxed_in": "r²SCAN", "starting_structure": "a calculated one, made by putting other elements into a structure from the Materials Project or the Crystallography Open Database and relaxing it with the learned potential PET-OMat", "slab": {"atoms": 72, "thickness_A": 17.7, "surface_cell": {"a": 5.59, "b": 15.7, "gamma": 90.0}}}, "values": {"mean_surface_energy_J_per_m2": 0.49, "ionisation_energy_eV": [5.39, 5.45], "electron_affinity_eV": [4.91, 4.97], "ionisation_energy_hse06_eV": [5.77, 5.86], "electron_affinity_hse06_eV": [4.57, 4.66], "work_function_eV": [5.38, 5.44], "mean_tensile_surface_stress_averaged_over_directions_N_per_m": 0.5, "outer_atoms_move_out_from_slab_middle_A": [{"Se": {"least": -0.02, "greatest": 0.13}}, {"Se": -0.01}]}, "ground_state": {"method": "r²SCAN", "program": "dft", "energy_above_hull_meV_per_atom": 18, "magnetic_order": "none"}, "notes_on_the_results": {"notes": ["The slab has no gap, because its faces have states of their own or charge passes between them. Moments or a larger reconstruction could open a gap and lower the energy.", "HSE06 was run on a mesh that is coarse for a slab with no gap, so its band edges are less sure.", "Another cut of this face gives 0.55 J/m², as the mean of its two sides."]}, "run_times": {"this_property": ["The learned potential PET-OMat, first guess at the structure, which DFT may not use (8 atoms): 11 s on 4 vCPUs (AMD EPYC).", "The learned potential PET-OMat, screening and relaxations of candidate slabs, 5 runs (at most 128 atoms): from 60 s (1 face) to 7.1 min (14 faces) on 16 vCPUs (AMD EPYC), summing to 12 min.", "r²SCAN single point, 47 runs: from 21 s (32 atoms, 8 k-points, cell with vacuum) to 21 min (144 atoms, 20 k-points, cell with vacuum) on 16 vCPUs (AMD EPYC), summing to 2.8 h.", "r²SCAN single point, 6 runs: from 27 s (8 atoms, 225 k-points) to 49 s (24 atoms, 9 k-points, cell with vacuum) on 4 vCPUs (AMD EPYC), summing to 3.8 min.", "r²SCAN relaxation in a fixed cell, 18 runs (cell with vacuum): from 45 s (24 atoms, 16 k-points, 5 steps) to 20 min (144 atoms, 14 k-points, 8 steps) on 16 vCPUs (AMD EPYC), summing to 80 min.", "HSE06 single point with band energies (8 atoms, 5×5×5 k-mesh, bands at 1 k-point): 47 s on 16 vCPUs (AMD EPYC).", "r²SCAN single point with band energies, 2 runs (8 atoms, bands at 1 k-point): 12 s (5×5×5 k-mesh) and 13 s (128 k-points) on 4 vCPUs (AMD EPYC).", "r²SCAN single point with band energies (48 atoms, 60 k-points, bands at 22 k-points, cell with vacuum): 4.4 min on 16 vCPUs (AMD EPYC).", "HSE06 single point, 2 runs (cell with vacuum): 14 min (24 atoms, 9 k-points) and 29 min (32 atoms, 8 k-points) on 16 vCPUs (AMD EPYC).", "HSE06 single point, 3 runs (cell with vacuum): from 43 min (48 atoms, 6 k-points) to 1.9 h (64 atoms, 4 k-points) on 32 vCPUs (AMD EPYC), summing to 3.8 h.", "Together these used 204 vCPU-hours.", "These runs were for 9 cuts of its faces together."]}}